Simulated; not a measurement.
{"formula": "ScRh2Sn", "space_group": "I4/mmm", "property": "relaxed structure and formation energy", "method": {"name": "r²SCAN", "program": "dft", "known_error": "On alloys and other crystals with few anions or none in our tests, it missed measured formation enthalpies by 0.05 eV per atom and volumes by 1.5% on average. Its competing phases and elements may have used one too. Put on one zero, their energies agreed within 0.13 meV per atom in nine of ten, but about one magnetic run in fifty ended in another state."}, "notes": ["The values with spin–orbit coupling rest on a further run, with no atom moved. All the others leave it out.", "The hull is built from a list of measured and predicted phases of these elements, in the same method. Most of those were relaxed by a learned potential and then loosely by DFT, which in a few left the potential's cell as it was.", "In our tests the cohesive energies of 22 transition metals missed by 0.4 eV per atom on average, and a compound carries its elements' errors in proportion.", "The states at the Fermi level are averaged over about 0.1 eV.", "The formation energy is relative to hcp Sc (ferromagnetic in r²SCAN, unlike the real metal; the moments lower it by about 40 meV per atom), fcc Rh and grey Sn.", "r²SCAN puts grey tin, the reference for Sn, about 0.1 eV per atom too far below white tin, the metal (against the real difference in Mehl et al., arXiv:2010.07168). So a metal's formation energy can be about 0.1 eV too high for each Sn atom, as our fit to measured intermetallics also finds, with a wide scatter. That changes its energy above the hull only where elemental Sn is a competing phase."], "values": {"formation_energy_eV_per_atom": -0.942, "energy_above_hull_meV_per_atom": 0, "cohesive_energy_eV_per_atom": 5.48, "band_gap_eV": 0.0, "states_at_fermi_level_per_eV_per_atom": 0.3, "unenhanced_sommerfeld_coefficient_mJ_per_K2_per_mol_of_atoms": 0.7, "density_g_per_cm3": 9.37, "volume_Å3_per_atom": 16.38, "magnetic_order": "none", "formation_energy_with_spin_orbit_eV_per_atom": -0.937, "band_gap_with_spin_orbit_eV": 0.0, "states_at_fermi_level_with_spin_orbit_per_eV_per_atom": 0.3, "dimensions_of_bonding": 3, "is_polar": false, "nearest_neighbours_Å": {"Rh–Sn": 2.78, "Sc–Rh": 2.78}, "neighbours": {"Sc": "8 Rh at 2.78 Å and 4 Sn at 3.07 Å", "Rh": "4 Sc at 2.78 Å, 4 Sn at 2.78 Å and 4 Rh at 3.07 Å", "Sn": "8 Rh at 2.78 Å and 4 Sc at 3.07 Å"}, "lowest_mixture_of_other_formulas": [{"formula": "Sc2Rh3Sn2", "space_group": "R3m", "share_of_atoms": 0.583, "formation_energy_eV_per_atom": -0.962, "structure_is_by_analogy": true}, {"formula": "Sc2Rh5Sn", "space_group": "Pbam", "share_of_atoms": 0.333, "formation_energy_eV_per_atom": -0.815, "structure_is_from": "Alexandria"}, {"formula": "RhSn", "space_group": "Pnma", "share_of_atoms": 0.083, "formation_energy_eV_per_atom": -0.488, "structure_is_by_analogy": true}], "energy_above_that_mixture_meV_per_atom": -68}, "structure": {"cell": {"a": 4.338, "c": 6.962}, "sites": [["Sc", "2a", 0, 0, 0], ["Rh", "4d", 0, 0.5, 0.25], ["Sn", "2b", 0, 0, 0.5]], "relaxed_in": "r²SCAN", "before_relaxation": {"source": "a calculated one from the Open Quantum Materials Database", "space_group": "I4/mmm", "cell": {"a": 4.369, "c": 7.02}, "sites": [["Sc", "2a", 0, 0, 0], ["Rh", "4d", 0, 0.5, 0.25], ["Sn", "2b", 0, 0, 0.5]]}}, "notes_on_the_results": {"notes": ["DFT reaches this structure both by itself and after a learned potential has taken the relaxation's first steps. No distortion of lower symmetry was looked for, except any that an order of spins or orbitals brings, so the crystal may be unstable against one.", "The RhSn in the mixture lies 27 meV per atom below a measured form, which is in space group P2_13 (COD 1538742).", "Another structure of this formula, one from the Materials Project in space group Fm-3m, lies 20 meV per atom above the crystal.", "No lower state came from starting with parallel spins. The first, coarse run had moments, which died in the relaxation."]}, "run_times": {"relaxation_and_ground_state": ["The learned potential PET-MAD, first guess at the structure, which DFT may not use (4 atoms): 9 s on 4 vCPUs (AMD EPYC).", "r²SCAN single point, 5 runs (4 atoms): from 5 s (8×8×8 k-mesh, light settings) to 10 s (128 k-points, spin-polarised) on 4 vCPUs (AMD EPYC), summing to 41 s.", "r²SCAN relaxation, 3 runs (4 atoms): from 9 s (6×6×6 k-mesh, 4 steps) to 26 s (600 k-points, spin-polarised, 8 steps) on 4 vCPUs (AMD EPYC), summing to 56 s.", "r²SCAN relaxation (4 atoms, 15×15×15 k-mesh, 4 steps): 11 s on 16 vCPUs (AMD EPYC).", "r²SCAN single point with band energies (4 atoms, 9×9×9 k-mesh, bands at 307 k-points): 11 s on 4 vCPUs (AMD EPYC).", "r²SCAN single point with density of states (4 atoms, 13×13×13 k-mesh): 14 s on 4 vCPUs (AMD EPYC).", "r²SCAN+SOC single point with density of states (4 atoms, 13×13×13 k-mesh): 12 s on 16 vCPUs (AMD EPYC).", "Together these used 15 vCPU-minutes."]}}